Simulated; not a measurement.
{"formula": "LaNi3GaB", "space_group": "P6/mmm", "property": "relaxed structure and formation energy", "method": {"name": "r²SCAN", "program": "dft", "known_error": "On alloys and other crystals with few anions or none in our tests, it missed measured formation enthalpies by 0.05 eV per atom and volumes by 1.5% on average. Its competing phases and elements may have used any of our builds. Put on one zero, their energies agreed within 0.13 meV per atom in nine of ten, but about one magnetic run in fifty ended in another state."}, "notes": ["A learned potential took the relaxation's first steps, and DFT finished it. No distortion of lower symmetry was looked for, except any that an order of spins or orbitals brings, so the crystal may be unstable against one.", "The hull is built from a list of measured and predicted phases of these elements, in the same method. Most of those were relaxed by a learned potential and then loosely by DFT, which in a few left the potential's cell as it was.", "In our tests the cohesive energies of 22 transition metals missed by 0.4 eV per atom on average, and a compound carries its elements' errors in proportion.", "The states at the Fermi level are averaged over about 0.1 eV.", "A label such as La1 counts that element's sites, in the structure's order.", "Our list of phases has no other structure of this formula, so none was compared."], "values": {"formation_energy_eV_per_atom": -0.49, "energy_above_hull_meV_per_atom": 11, "cohesive_energy_eV_per_atom": 4.98, "band_gap_eV": 0.0, "states_at_fermi_level_per_eV_per_atom": 0.62, "unenhanced_sommerfeld_coefficient_mJ_per_K2_per_mol_of_atoms": 1.46, "density_g_per_cm3": 8.02, "volume_Å3_per_atom": 13.66, "magnetic_order": "none", "dimensions_of_bonding": 3, "is_polar": false, "nearest_neighbours_Å": {"Ni–B": 2.04, "Ni–Ga": 2.5, "La–Ni": 2.99, "La–Ga": 3.09}, "neighbours": {"La1": "6 Ga at 3.09 Å, 2 La at 3.30 Å and 12 Ni at 3.33 Å", "La2": "12 Ni at 2.99 Å, 6 B at 3.09 Å and 2 La at 3.30 Å", "Ni": "2 B at 2.04 Å (99° apart), 2 Ga at 2.50 Å, 5 Ni (1 at 2.65 and 4 at 2.68 Å) and 4 La (2 at 2.99 and 2 at 3.33 Å)", "Ga": "6 Ni at 2.50 Å, 3 Ga at 3.09 Å and 3 La at 3.09 Å", "B": "6 Ni at 2.04 Å and 3 La at 3.09 Å"}, "lowest_mixture_of_other_formulas": [{"formula": "LaNi12B6", "space_group": "Cmc2_1", "share_of_atoms": 0.328, "formation_energy_eV_per_atom": -0.407, "structure_is_from": "the Materials Project"}, {"formula": "LaNiGa2", "space_group": "Cmmm", "share_of_atoms": 0.322, "formation_energy_eV_per_atom": -0.672, "structure_is_from": "the Materials Project"}, {"formula": "LaNi3B", "space_group": "Imma", "share_of_atoms": 0.316, "formation_energy_eV_per_atom": -0.433, "structure_is_from": "the Materials Project"}, {"formula": "LaNi4Ga", "space_group": "Cmmm", "share_of_atoms": 0.035, "formation_energy_eV_per_atom": -0.408, "structure_is_by_analogy": true}], "energy_above_that_mixture_meV_per_atom": 11}, "structure": {"cell": {"a": 5.357, "c": 6.594}, "sites": [["La", "1a", 0, 0, 0], ["La", "1b", 0, 0, 0.5], ["Ni", "6i", 0.5, 0, 0.2989], ["Ga", "2c", "1/3", "2/3", 0], ["B", "2d", "1/3", "2/3", 0.5]], "relaxed_in": "r²SCAN", "before_relaxation": {"source": "a calculated one, made by putting other elements into a structure from the Materials Project or the Crystallography Open Database and relaxing it with the learned potential PET-OMat", "space_group": "P6/mmm", "cell": {"a": 5.357, "c": 6.671}, "sites": [["La", "1a", 0, 0, 0], ["La", "1b", 0, 0, 0.5], ["Ni", "6i", 0.5, 0, 0.2995], ["Ga", "2c", "1/3", "2/3", 0], ["B", "2d", "1/3", "2/3", 0.5]]}}, "notes_on_the_results": {"notes": ["The formation energy is relative to double hcp La, ferromagnetic fcc Ni, α-Ga and α-rhombohedral B.", "No lower state came from starting with parallel or opposed spins."]}, "run_times": {"relaxation_and_ground_state": ["The learned potential PET-OMat, first guess at the structure, which DFT may not use (12 atoms): 9 s on 4 vCPUs (AMD EPYC).", "r²SCAN single point, 11 runs: from 9 s (12 atoms, 294 k-points, light settings) to 60 s (12 atoms, 294 k-points, spin-polarised, light settings) on 4 vCPUs, summing to 5.1 min.", "r²SCAN relaxation (12 atoms, 294 k-points, 5 steps): 13 s on 4 vCPUs (AMD EPYC 9R45).", "r²SCAN single point with band energies (12 atoms, 384 k-points, bands at 114 k-points): 14 s on 4 vCPUs (Intel Xeon 6975P-C).", "Together these used 23 vCPU-minutes."]}}